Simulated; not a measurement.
{"formula": "Ti6IrN", "space_group": "P-1", "property": "Mössbauer parameters", "of": {"nucleus": "193Ir"}, "method": {"name": "r²SCAN", "program": "dft", "known_error": "These runs use's own PAW data, which differ from the ground state's."}, "notes": ["Spin–orbit coupling is left out, which can move the gradients at and beside Ir. In our tests it moved some heavy elements' by next to nothing, and Bi's in Bi₂Se₃ by over half."], "values": {"sites": {"Ir": {"isomer_shift_mm_per_s": 2.19, "quadrupole_splitting_mm_per_s": 3.85, "Vzz_1e21_V_per_m2": 24.8, "asymmetry": 0.2, "Vzz_axis": "at 20° to its shortest bond (to Ti)"}}}, "structure": {"cell": {"a": 4.643, "b": 5.254, "c": 5.344, "alpha": 97.25, "beta": 113.01, "gamma": 90.94}, "sites": [["Ti", "2i", 0.0957, 0.6171, 0.2456], ["Ti", "2i", 0.2715, 0.1727, 0.5311], ["Ti", "2i", 0.4363, 0.7081, 0.8413], ["Ir", "1a", 0, 0, 0], ["N", "1h", 0.5, 0.5, 0.5]], "relaxed_in": "r²SCAN", "starting_structure": "a calculated one from the Alexandria database"}, "ground_state": {"method": "r²SCAN", "program": "dft", "energy_above_hull_meV_per_atom": 52, "magnetic_order": "none"}, "notes_on_the_results": {"notes": ["The parameters are for atoms at rest. Velocities are for the γ ray of 73 keV. The splitting has the sign of eQVzz, for the ground level's tabulated quadrupole moment Q of +751 mb (Stone, IAEA, INDC(NDS)-0833, 2021).", "By Löwdin's projections in the DFT code, Ir's d orbitals hold 7.97 electrons, and dxy + dx²−y² − (dxz + dyz)/2 − dz² is +0.03, with z along the axis of Vzz. These counts move charge from anions to cations, so they compare only between sites with like neighbours, and to about 0.03 electron. A positive imbalance makes Vzz more positive, but uneven p orbitals, which aren't counted, often outweigh it.", "The isomer shift is against Ir metal, from the density at the nucleus by a straight line that is fitted to the measured shifts of 7 sites. So few sites make the known error itself unsure, and five of them are complex ions, which we calculated in salts of our own choice."]}, "run_times": {"this_property": ["r²SCAN single point with electric field gradients (8 atoms, 3,510 k-points): 2.0 min on 16 vCPUs (Intel Xeon).", "r²SCAN single point with electric field gradients on a coarser k-mesh as a check (8 atoms, 1,680 k-points): 64 s on 16 vCPUs (Intel Xeon).", "r²SCAN single point (8 atoms, 810 k-points): 23 s on 16 vCPUs (AMD EPYC).", "Together these used 55 vCPU-minutes."]}}